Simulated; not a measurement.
{"formula": "Fe3Pt", "space_group": "Pm-3m", "property": "pair of antisites", "of": {"defect": "Fe and Pt on each other's sites", "charge": 0}, "method": {"name": "r²SCAN supercell, relaxed in a fixed cell", "program": "dft", "known_error": "It wasn't checked against measurement; in seven tests a larger cell changed it by up to 0.34 eV, and may change it by more where the two atoms aren't neighbours or leave their sites."}, "notes": ["Those differ slightly, which adds to the error of any difference between the runs, and can by itself fail a check.", "Two nearby atoms of unlike elements, from among Fe and Pt, were exchanged in a ferromagnetic supercell of 64 atoms that repeats every 10.6 Å, and all atoms were relaxed in the fixed cell.", "The values leave out spin–orbit coupling.", "The remaining notes are on the crystal's structure and ground state.", "A real form can lie above another if it is made at high pressure or temperature. DFT can also misrank two forms, as r²SCAN puts rutile above anatase, and hcp Co above bcc.", "r²SCAN puts the magnetic metals Cr, Fe and Co too low in energy beside many of their compounds, so one that has been made can seem unstable, most of all where that element is among its competing phases.", "r²SCAN can give a metal moments that are too large, or that the real one lacks, and can choose the wrong order."], "caution": "The crystal's structure or ground state is in some doubt; see the notes after the results.", "structure": {"cell": {"a": 3.746}, "sites": [["Fe", "3c", 0, 0.5, 0.5], ["Pt", "1a", 0, 0, 0]], "relaxed_in": "r²SCAN", "starting_structure": "a measured one from the Crystallography Open Database"}, "values": {"energy_to_exchange_two_nearby_atoms_eV": 0.43}, "ground_state": {"method": "r²SCAN", "program": "dft", "energy_above_hull_meV_per_atom": 52, "magnetic_order": "ferromagnetic"}, "notes_on_the_results": {"notes": ["The pair is Fe–Pt (2.65 Å), whose exchange takes 0.43 eV.", "The mean distance to the atoms that were nearest to each site goes from 2.65 to 2.66 Å with Pt on Fe's site (9 Fe and 3 Pt, which end at 2.61 to 2.81 Å) and from 2.65 to 2.63 Å with Fe on Pt's site (1 Pt and 11 Fe).", "The exchanged atoms' moments: Pt +0.4 μB, against +0.4 on its own site; Fe +3.0 μB, against +3.1 on its own site. Each is counted in a sphere whose size follows the atom's shortest bond, so part of a change can come from that. It changes the crystal's net moment by −0.97 μB.", "The swap is set against the supercell relaxed without it, which lies 0.18 eV under the undistorted crystal. A learned potential (PET-OMat) gave DFT its first guess. It finds the crystal itself ready to distort, as DFT does, so it didn't look for other minima, and one may be lower.", "The remaining notes are on the crystal's structure and ground state.", "The crystal lies 52 meV per atom above another structure of this formula, one from Alexandria in space group Pm-3n."]}, "run_times": {"this_property": ["The learned potential PET-OMat, relaxations of a supercell with an antisite pair (64 atoms, 1 defect position): 22 s on 16 vCPUs (Intel Xeon).", "r²SCAN relaxation in a fixed cell, 2 runs (64 atoms, 3×3×3 k-mesh, spin-polarised): 5.5 min (7 steps) and 9.1 min (10 steps) on 16 vCPUs (AMD EPYC).", "r²SCAN single point, 4 runs (64 atoms, spin-polarised): from 2.0 min (3×3×3 k-mesh) to 9.6 min (6×6×6 k-mesh) on 16 vCPUs (AMD EPYC), summing to 24 min.", "r²SCAN single point, 2 runs (4 atoms, spin-polarised): 6 s (432 k-points) and 11 s (3,456 k-points) on 4 vCPUs (AMD EPYC).", "r²SCAN single point (64 atoms, 3×3×3 k-mesh, spin-polarised): 8.0 min on 16 vCPUs (AMD EPYC).", "Together these used 12 vCPU-hours.", "Its runs, timed or not, include those on the perfect crystal."]}}